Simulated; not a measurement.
{"formula": "LiBeN", "space_group": "P2_1/c", "property": "point defect", "of": {"defect": "Gd on Li's site"}, "method": {"name": "HSE06 supercell at one k-point, with the atoms held where r²SCAN left them after a search in PBEsol, and corrected for its size, with the 4f electrons of Gd held in the core, as many as Gd³⁺ has", "program": "VASP 6.6.1, with our DFT code for the band gap and the permittivities, and pydefect 0.10.1 for the correction", "known_error": "This sort of defect wasn't checked systematically, but donors' levels deeper than 0.1 eV were 0.3 eV from measured ones on average, and anion vacancies' 0.5 eV; any level at which the 4f shell of Gd gains or loses an electron is missing, and so is any charge that needs one."}, "notes": ["Charges from +2 to 0 were calculated, in a supercell of 96 atoms whose images lie 9.8 Å apart. There, at one mean-value k-point, away from Γ, VASP relaxed eleven defect structures with PBEsol, and then, with r²SCAN, the best at each charge that the defect held. A relaxation stops, often at its first step in the second functional, once it is predicted to gain under 4 meV more in the first or 8 meV in the second, and that gain is counted. One that runs out of steps may have up to 50 meV left. The size correction (after Kumagai and Oba) uses a static permittivity of 7.2 to 10.4 by axis.", "Only the nearest neighbours are listed, so longer bonds may be left out.", "The remaining notes are on the crystal's structure and ground state.", "The gap in r²SCAN is typically 20 to 30% too narrow, by our tests."], "caution": "Some of these results are doubtful; see the notes after them.", "values": {"host_band_gap_eV": 3.9, "stable_charges": [2, 1, 0], "further_charges_may_be_stable": true, "transition_levels": [{"charges": "+2/+1", "above_valence_band_eV": 2.78, "below_conduction_band_eV": 1.12}, {"charges": "+1/0", "above_valence_band_eV": 3.19, "below_conduction_band_eV": 0.71}]}, "structure": {"cell": {"a": 4.518, "b": 4.722, "c": 5.777, "beta": 125.09}, "sites": [["Li", "4e", 0.1763, 0.042, 0.4119], ["Be", "4e", 0.4189, 0.6073, 0.6071], ["N", "4e", 0.3482, 0.6958, 0.3001]], "relaxed_in": "r²SCAN", "starting_structure": "a measured one from the Crystallography Open Database"}, "ground_state": {"method": "r²SCAN", "program": "our DFT code", "energy_above_hull_meV_per_atom": 0, "magnetic_order": "none"}, "notes_on_the_results": {"notes": ["VASP then ran HSE06 on three of the defect's structures and on the perfect cell, with the atoms held. Those are the states that were stable in r²SCAN or might become so, and the hybrid hasn't tested any other charge. The valence-band top is the perfect cell's highest level, moved by r²SCAN's step from its k-point to the true top, and the gap of 3.9 eV is HSE06's by our DFT code.", "As the Fermi level rises through the gap, the defect's charge goes from +2 to +1, then 0. (+2/+1) lies 2.78 eV above the valence-band top and 1.12 eV below the conduction-band bottom. (+1/0) lies 3.19 eV above the valence-band top and 0.71 eV below the conduction-band bottom. No negative state was found to be stable in the gap.", "Counting from the valence-band top, the study from r²SCAN's energies, in the same gap, has (+2/+1) at 2.83 eV; (+1/0) at 3.34 eV.", "At a charge of +2, it has 4 N at 2.23 to 2.43 Å and 5 Be at 2.54 to 2.68 Å, where Li had 4 N at 2.07 to 2.21 Å, 5 Be at 2.29 to 2.65 Å and 2 Li at 2.37 to 2.52 Å (of which 2 Li are now 2.72 to 2.84 Å away), and lies 0.4 Å off the site. At a charge of +1, with one unpaired electron and 41% of the atoms' spin on one Gd, it has 5 N at 2.27 to 2.74 Å, 6 Be at 2.52 to 2.76 Å and 1 Li at 2.67 Å, where Li had 4 N at 2.07 to 2.21 Å, 6 Be at 2.29 to 2.86 Å and 3 Li at 2.37 to 2.86 Å (of which 2 Li are now 2.77 to 2.85 Å away), and lies 0.5 Å off the site. At a charge of 0, it has 6 N at 2.30 to 2.80 Å, 5 Be at 2.51 to 2.66 Å and 2 Li at 2.61 to 2.79 Å, where Li had 4 N at 2.07 to 2.21 Å, 5 Be at 2.29 to 2.65 Å and 2 Li at 2.37 to 2.52 Å (of which 1 Li is now 2.82 Å away and 1 Be is now 2.83 Å away), and lies 0.6 Å off the site.", "The 4f electrons of Gd are held in the core, so any band edge, level or trapping that they would bring is left out. No run was made at a negative charge, since the search stops where PBEsol shows no level of the defect's own for more electrons, so such a state isn't ruled out.", "HSE06 often makes so wide a gap too narrow, by a few tenths of an eV or, in the widest, by over 2 eV, so levels may lie further from one edge or both than is given, and one just inside the true gap may be missed.", "The remaining notes are on the crystal's structure and ground state.", "Only estimates put some other structures of this formula higher, so one may still be lower. They rest partly on a stored DFT result in our DFT code's r²SCAN+rVV10, shifted by a fit to the scale of our DFT code's r²SCAN, and partly on structures that a learned potential relaxed, and DFT didn't."]}, "run_times": {"this_property": ["Our DFT code, r²SCAN single point (12 atoms, 90 k-points): 7 s on 4 vCPUs (AMD EPYC).", "Our DFT code, HSE06 single point with band energies (12 atoms, 48 k-points, bands at 1 k-point): 16 s on 16 vCPUs (AMD EPYC).", "Our DFT code, r²SCAN single point with band energies (12 atoms, 180 k-points, bands at 4 k-points): 7 s on 4 vCPUs (AMD EPYC).", "Our DFT code, r²SCAN DFPT Γ-point phonons, permittivity and Born charges with their ground state (12 atoms, 90 k-points, further k-points of its own for the field's response): 19 s on 16 vCPUs (AMD EPYC).", "pydefect, finite-size charge corrections, 10 runs: 2 to 3 s each on 4 vCPUs (AMD EPYC), summing to 25 s.", "Its runs, timed or not, include those on the perfect crystal, and the semilocal search for the defect's structures."]}}